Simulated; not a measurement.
{"series": "On surfaces of AlF₃, SiBr₄ hands one Br to a metal atom, and leaves with one of the surface's halogen atoms", "what_changes": "the face or the site", "about": "These values are gathered from the members' own records, and the series may have further members that aren't given here. A pair of members is compared in the methods that have both. The methods disagree on it if two put it in opposite orders, each by more than any stated margin, and it's otherwise too close to tell if one is within that margin. Signs are counted likewise. A percentage is null where the mean size is within the margin. Agreement between methods doesn't show that they're right.", "quantities": [{"quantity": "the barrier from the lowest earlier minimum on the surface to the saddle, in eV", "methods_and_checks": ["A model of a step in thermal atomic layer etching. Materials and reagents are varied systematically, so this pair needn't be a known or workable etch. A star marks what is bound to the surface. Each gas is the one written molecule, though some would condense or form dimers, as those of Al and Ga do strongly. Plane-wave PAW DFT on slabs in the DFT code, with no zero-point terms. A learned potential proposed the structures, r²SCAN+rVV10 converged them, and any other method is a single point on those. This sort missed our check against the temperatures at which chlorosilanes begin to exchange Cl for F on fluoride powders, which tests only an order. Over 14 cases, the path's highest point over the free reagent in r²SCAN+rVV10 put 16 of 22 like pairs (73%) in the measured order, where the mark was 75% and chance gives 50%. No other reagent or sort of surface was tested. Si(CH₃)₄, which doesn't react, lay above SiCl₄ on 5 of the 5 fluorides that have both values, where the mark was 5 of 6. No single step's measured barrier was found. RPBE has no dispersion term, so can put a state that dispersion binds, as it does a large adsorbed molecule, far too high. The methods' agreement is therefore also counted without it. A search with twice the effort and another seed led DFT to a highest saddle or a product over 0.1 eV lower in 8 of 28 repeated cases (by up to 1.19 eV), and to another sort of outcome in 3. On bare oxides alone, it found a lower one in 4 of 7. "], "members": [{"member": "α-AlF₃(01-12) at its fivefold site", "note": "F* + SiBr₄ → Br* + SiFBr₃. Si goes to a terminal F that isn't bonded to that Al atom. In r²SCAN+rVV10 this path's own products lie 0.3 eV above the saddle. Once the gas had left, the ligand moved to another atom.", "r²SCAN+rVV10": 0.24, "HSE06-D3(BJ)": 0.25, "rev-vdW-DF2": 0.3, "RPBE": 0.86, "ωB97M-V": 0.15}, {"member": "α-AlF₃(01-12) at its sixfold site", "note": "F* + SiBr₄ → Br* + SiFBr₃. Si goes to a terminal F of the same Al atom. In r²SCAN+rVV10 this path's own products lie 0.3 eV above the saddle. Its path's highest saddle is another motion's."}, {"member": "α-AlF₃(01-12) with one added AlF₃ unit", "note": "F* + SiBr₄ → Br* + SiFBr₃. Si goes to a bridging F of the same Al atom. No path was converged up to one of its minima, so a higher saddle may lie there. In r²SCAN+rVV10 another proposed path, which wasn't followed, has a saddle 0.5 eV lower. Its own record lists a doubt. It counts from the gas bound at another site.", "r²SCAN+rVV10": 1.44, "HSE06-D3(BJ)": 1.41, "rev-vdW-DF2": 1.26, "RPBE": 1.01, "ωB97M-V": 1.41}], "agreement": {"margin": 0.03, "all methods but RPBE": {"on_each_member's_sign": {"agree": 2, "disagree": 0}, "on_each_pair's_order": {"agree": 1, "disagree": 0}}, "all methods": {"on_each_member's_sign": {"agree": 2, "disagree": 0}, "on_each_pair's_order": {"agree": 1, "disagree": 0}}, "HSE06-D3(BJ) against r²SCAN+rVV10": {"on_each_member's_sign": {"agree": 2, "disagree": 0}, "on_each_pair's_order": {"agree": 1, "disagree": 0}, "mean_difference": -0.01, "mean_absolute_difference_as_percent_of_the_mean_size": 2.4, "mean_absolute_difference_in_changes_between_members_as_percent_of_their_mean_size": 3.3}, "rev-vdW-DF2 against r²SCAN+rVV10": {"on_each_member's_sign": {"agree": 2, "disagree": 0}, "on_each_pair's_order": {"agree": 1, "disagree": 0}, "mean_difference": -0.06, "mean_absolute_difference_as_percent_of_the_mean_size": 14.3, "mean_absolute_difference_in_changes_between_members_as_percent_of_their_mean_size": 20.0}, "ωB97M-V against r²SCAN+rVV10": {"on_each_member's_sign": {"agree": 2, "disagree": 0}, "on_each_pair's_order": {"agree": 1, "disagree": 0}, "mean_difference": -0.06, "mean_absolute_difference_as_percent_of_the_mean_size": 7.1, "mean_absolute_difference_in_changes_between_members_as_percent_of_their_mean_size": 5.0}, "RPBE against r²SCAN+rVV10": {"on_each_member's_sign": {"agree": 2, "disagree": 0}, "on_each_pair's_order": {"agree": 1, "disagree": 0}, "mean_difference": 0.095, "mean_absolute_difference_as_percent_of_the_mean_size": 62.5, "mean_absolute_difference_in_changes_between_members_as_percent_of_their_mean_size": 87.5}}}, {"quantity": "the largest rise on the whole way from the reactants to the products, any desorption included, in eV", "methods_and_checks": ["A model of a step in thermal atomic layer etching. Materials and reagents are varied systematically, so this pair needn't be a known or workable etch. A star marks what is bound to the surface. Each gas is the one written molecule, though some would condense or form dimers, as those of Al and Ga do strongly. Plane-wave PAW DFT on slabs in the DFT code, with no zero-point terms. A learned potential proposed the structures, r²SCAN+rVV10 converged them, and any other method is a single point on those. This sort missed our check against the temperatures at which chlorosilanes begin to exchange Cl for F on fluoride powders, which tests only an order. Over 14 cases, the path's highest point over the free reagent in r²SCAN+rVV10 put 16 of 22 like pairs (73%) in the measured order, where the mark was 75% and chance gives 50%. No other reagent or sort of surface was tested. Si(CH₃)₄, which doesn't react, lay above SiCl₄ on 5 of the 5 fluorides that have both values, where the mark was 5 of 6. No single step's measured barrier was found. RPBE has no dispersion term, so can put a state that dispersion binds, as it does a large adsorbed molecule, far too high. The methods' agreement is therefore also counted without it. A search with twice the effort and another seed led DFT to a highest saddle or a product over 0.1 eV lower in 8 of 28 repeated cases (by up to 1.19 eV), and to another sort of outcome in 3. On bare oxides alone, it found a lower one in 4 of 7. "], "members": [{"member": "α-AlF₃(01-12) at its fivefold site", "note": "F* + SiBr₄ → Br* + SiFBr₃. Si goes to a terminal F that isn't bonded to that Al atom. In r²SCAN+rVV10 this path's own products lie 0.3 eV above the saddle. Once the gas had left, the ligand moved to another atom. In r²SCAN+rVV10 it is the leaving molecule's desorption (with any later settling of the surface), after the exchange, from the most strongly bound state that a separate search found, into which no path was calculated. Along the path alone it's 0.58 eV.", "r²SCAN+rVV10": 1.08, "HSE06-D3(BJ)": 1.04, "rev-vdW-DF2": 0.85, "RPBE": 1.24, "ωB97M-V": 1.09}, {"member": "α-AlF₃(01-12) at its sixfold site", "note": "F* + SiBr₄ → Br* + SiFBr₃. Si goes to a terminal F of the same Al atom. In r²SCAN+rVV10 this path's own products lie 0.3 eV above the saddle. Its path's highest saddle is another motion's. In r²SCAN+rVV10 it is the leaving molecule's desorption (with any later settling of the surface), after the exchange, from the most strongly bound state that a separate search found, into which no path was calculated. Along the path alone it's 0.65 eV. Its own record lists a doubt.", "r²SCAN+rVV10": 1.21, "HSE06-D3(BJ)": 1.16, "rev-vdW-DF2": 0.97, "RPBE": 1.23, "ωB97M-V": 1.2}, {"member": "α-AlF₃(01-12) with one added AlF₃ unit", "note": "F* + SiBr₄ → Br* + SiFBr₃. Si goes to a bridging F of the same Al atom. No path was converged up to one of its minima, so a higher saddle may lie there. In r²SCAN+rVV10 another proposed path, which wasn't followed, has a saddle 0.5 eV lower. Its own record lists a doubt. It counts from the gas bound at another site.", "r²SCAN+rVV10": 1.44, "HSE06-D3(BJ)": 1.41, "rev-vdW-DF2": 1.26, "RPBE": 1.34, "ωB97M-V": 1.41}], "agreement": {"margin": 0.03, "all methods but RPBE": {"on_each_member's_sign": {"agree": 3, "disagree": 0}, "on_each_pair's_order": {"agree": 3, "disagree": 0}}, "all methods": {"on_each_member's_sign": {"agree": 3, "disagree": 0}, "on_each_pair's_order": {"agree": 2, "disagree": 0, "too_close_to_tell": 1}}, "HSE06-D3(BJ) against r²SCAN+rVV10": {"on_each_member's_sign": {"agree": 3, "disagree": 0}, "on_each_pair's_order": {"agree": 3, "disagree": 0}, "mean_difference": -0.04, "mean_absolute_difference_as_percent_of_the_mean_size": 3.2, "mean_absolute_difference_in_changes_between_members_as_percent_of_their_mean_size": 5.6}, "rev-vdW-DF2 against r²SCAN+rVV10": {"on_each_member's_sign": {"agree": 3, "disagree": 0}, "on_each_pair's_order": {"agree": 3, "disagree": 0}, "mean_difference": -0.217, "mean_absolute_difference_as_percent_of_the_mean_size": 17.4, "mean_absolute_difference_in_changes_between_members_as_percent_of_their_mean_size": 16.7}, "ωB97M-V against r²SCAN+rVV10": {"on_each_member's_sign": {"agree": 3, "disagree": 0}, "on_each_pair's_order": {"agree": 3, "disagree": 0}, "mean_difference": -0.01, "mean_absolute_difference_as_percent_of_the_mean_size": 1.3, "mean_absolute_difference_in_changes_between_members_as_percent_of_their_mean_size": 11.1}, "RPBE against r²SCAN+rVV10": {"on_each_member's_sign": {"agree": 3, "disagree": 0}, "on_each_pair's_order": {"agree": 2, "disagree": 0, "too_close_to_tell": 1}, "mean_difference": 0.0267, "mean_absolute_difference_as_percent_of_the_mean_size": 7.5, "mean_absolute_difference_in_changes_between_members_as_percent_of_their_mean_size": 72.2}}}, {"quantity": "the saddle's energy from the gas, in eV", "methods_and_checks": ["A model of a step in thermal atomic layer etching. Materials and reagents are varied systematically, so this pair needn't be a known or workable etch. A star marks what is bound to the surface. Each gas is the one written molecule, though some would condense or form dimers, as those of Al and Ga do strongly. Plane-wave PAW DFT on slabs in the DFT code, with no zero-point terms. A learned potential proposed the structures, r²SCAN+rVV10 converged them, and any other method is a single point on those. This sort missed our check against the temperatures at which chlorosilanes begin to exchange Cl for F on fluoride powders, which tests only an order. Over 14 cases, the path's highest point over the free reagent in r²SCAN+rVV10 put 16 of 22 like pairs (73%) in the measured order, where the mark was 75% and chance gives 50%. No other reagent or sort of surface was tested. Si(CH₃)₄, which doesn't react, lay above SiCl₄ on 5 of the 5 fluorides that have both values, where the mark was 5 of 6. No single step's measured barrier was found. RPBE has no dispersion term, so can put a state that dispersion binds, as it does a large adsorbed molecule, far too high. The methods' agreement is therefore also counted without it. A search with twice the effort and another seed led DFT to a highest saddle or a product over 0.1 eV lower in 8 of 28 repeated cases (by up to 1.19 eV), and to another sort of outcome in 3. On bare oxides alone, it found a lower one in 4 of 7. "], "members": [{"member": "α-AlF₃(01-12) at its fivefold site", "note": "F* + SiBr₄ → Br* + SiFBr₃. Si goes to a terminal F that isn't bonded to that Al atom. In r²SCAN+rVV10 this path's own products lie 0.3 eV above the saddle. Once the gas had left, the ligand moved to another atom.", "r²SCAN+rVV10": -0.51, "HSE06-D3(BJ)": -0.41, "rev-vdW-DF2": -0.19, "RPBE": 1.24, "ωB97M-V": -0.54}, {"member": "α-AlF₃(01-12) at its sixfold site", "note": "F* + SiBr₄ → Br* + SiFBr₃. Si goes to a terminal F of the same Al atom. In r²SCAN+rVV10 this path's own products lie 0.3 eV above the saddle. Its path's highest saddle is another motion's."}, {"member": "α-AlF₃(01-12) with one added AlF₃ unit", "note": "F* + SiBr₄ → Br* + SiFBr₃. Si goes to a bridging F of the same Al atom. No path was converged up to one of its minima, so a higher saddle may lie there. In r²SCAN+rVV10 another proposed path, which wasn't followed, has a saddle 0.5 eV lower. Its own record lists a doubt.", "r²SCAN+rVV10": 0.72, "HSE06-D3(BJ)": 0.65, "rev-vdW-DF2": 0.69, "RPBE": 1.34, "ωB97M-V": 0.69}], "agreement": {"margin": 0.03, "all methods but RPBE": {"on_each_member's_sign": {"agree": 2, "disagree": 0}, "on_each_pair's_order": {"agree": 1, "disagree": 0}}, "all methods": {"on_each_member's_sign": {"agree": 1, "disagree": 1}, "on_each_pair's_order": {"agree": 1, "disagree": 0}}, "HSE06-D3(BJ) against r²SCAN+rVV10": {"on_each_member's_sign": {"agree": 2, "disagree": 0}, "on_each_pair's_order": {"agree": 1, "disagree": 0}, "mean_difference": 0.015, "mean_absolute_difference_as_percent_of_the_mean_size": 13.8, "mean_absolute_difference_in_changes_between_members_as_percent_of_their_mean_size": 13.8}, "rev-vdW-DF2 against r²SCAN+rVV10": {"on_each_member's_sign": {"agree": 2, "disagree": 0}, "on_each_pair's_order": {"agree": 1, "disagree": 0}, "mean_difference": 0.145, "mean_absolute_difference_as_percent_of_the_mean_size": 28.5, "mean_absolute_difference_in_changes_between_members_as_percent_of_their_mean_size": 28.5}, "ωB97M-V against r²SCAN+rVV10": {"on_each_member's_sign": {"agree": 2, "disagree": 0}, "on_each_pair's_order": {"agree": 1, "disagree": 0}, "mean_difference": -0.03, "mean_absolute_difference_as_percent_of_the_mean_size": 4.9, "mean_absolute_difference_in_changes_between_members_as_percent_of_their_mean_size": 0.0}, "RPBE against r²SCAN+rVV10": {"on_each_member's_sign": {"agree": 1, "disagree": 1}, "on_each_pair's_order": {"agree": 1, "disagree": 0}, "mean_difference": 1.19, "mean_absolute_difference_as_percent_of_the_mean_size": 192.7, "mean_absolute_difference_in_changes_between_members_as_percent_of_their_mean_size": 91.9}}}, {"quantity": "the adsorption energy, in eV", "methods_and_checks": ["A model of a step in thermal atomic layer etching. Materials and reagents are varied systematically, so this pair needn't be a known or workable etch. A star marks what is bound to the surface. Each gas is the one written molecule, though some would condense or form dimers, as those of Al and Ga do strongly. Plane-wave PAW DFT on slabs in the DFT code, with no zero-point terms. A learned potential proposed the structures, r²SCAN+rVV10 converged them, and any other method is a single point on those. This sort missed our check against the temperatures at which chlorosilanes begin to exchange Cl for F on fluoride powders, which tests only an order. Over 14 cases, the path's highest point over the free reagent in r²SCAN+rVV10 put 16 of 22 like pairs (73%) in the measured order, where the mark was 75% and chance gives 50%. No other reagent or sort of surface was tested. Si(CH₃)₄, which doesn't react, lay above SiCl₄ on 5 of the 5 fluorides that have both values, where the mark was 5 of 6. No single step's measured barrier was found. RPBE has no dispersion term, so can put a state that dispersion binds, as it does a large adsorbed molecule, far too high. The methods' agreement is therefore also counted without it. A search with twice the effort and another seed led DFT to a highest saddle or a product over 0.1 eV lower in 8 of 28 repeated cases (by up to 1.19 eV), and to another sort of outcome in 3. On bare oxides alone, it found a lower one in 4 of 7. "], "members": [{"member": "α-AlF₃(01-12) at its fivefold site", "note": "F* + SiBr₄ → Br* + SiFBr₃. The gas is bound as an adduct, by its Si to the surface's F. Once the gas had left, the ligand moved to another atom.", "r²SCAN+rVV10": -0.75, "HSE06-D3(BJ)": -0.66, "rev-vdW-DF2": -0.46, "RPBE": 0.94, "ωB97M-V": -0.69}, {"member": "α-AlF₃(01-12) at its sixfold site", "note": "F* + SiBr₄ → Br* + SiFBr₃. The gas is bound as an adduct, by its Si to the surface's F. Its own record lists a doubt.", "r²SCAN+rVV10": -0.75, "HSE06-D3(BJ)": -0.66, "rev-vdW-DF2": -0.46, "RPBE": 0.94, "ωB97M-V": -0.69}, {"member": "α-AlF₃(01-12) with one added AlF₃ unit", "note": "F* + SiBr₄ → Br* + SiFBr₃. Its own record lists a doubt.", "r²SCAN+rVV10": -0.72, "HSE06-D3(BJ)": -0.76, "rev-vdW-DF2": -0.57, "RPBE": 0.33, "ωB97M-V": -0.72}], "agreement": {"margin": 0.03, "all methods but RPBE": {"on_each_member's_sign": {"agree": 3, "disagree": 0}, "on_each_pair's_order": {"agree": 0, "disagree": 0, "too_close_to_tell": 3}}, "all methods": {"on_each_member's_sign": {"agree": 0, "disagree": 3}, "on_each_pair's_order": {"agree": 0, "disagree": 0, "too_close_to_tell": 3}}, "HSE06-D3(BJ) against r²SCAN+rVV10": {"on_each_member's_sign": {"agree": 3, "disagree": 0}, "on_each_pair's_order": {"agree": 0, "disagree": 0, "too_close_to_tell": 3}, "mean_difference": 0.0467, "mean_absolute_difference_as_percent_of_the_mean_size": 9.9, "mean_absolute_difference_in_changes_between_members_as_percent_of_their_mean_size": null}, "rev-vdW-DF2 against r²SCAN+rVV10": {"on_each_member's_sign": {"agree": 3, "disagree": 0}, "on_each_pair's_order": {"agree": 0, "disagree": 0, "too_close_to_tell": 3}, "mean_difference": 0.243, "mean_absolute_difference_as_percent_of_the_mean_size": 32.9, "mean_absolute_difference_in_changes_between_members_as_percent_of_their_mean_size": null}, "ωB97M-V against r²SCAN+rVV10": {"on_each_member's_sign": {"agree": 3, "disagree": 0}, "on_each_pair's_order": {"agree": 0, "disagree": 0, "too_close_to_tell": 3}, "mean_difference": 0.04, "mean_absolute_difference_as_percent_of_the_mean_size": 5.4, "mean_absolute_difference_in_changes_between_members_as_percent_of_their_mean_size": null}, "RPBE against r²SCAN+rVV10": {"on_each_member's_sign": {"agree": 0, "disagree": 3}, "on_each_pair's_order": {"agree": 0, "disagree": 0, "too_close_to_tell": 3}, "mean_difference": 1.48, "mean_absolute_difference_as_percent_of_the_mean_size": 199.5, "mean_absolute_difference_in_changes_between_members_as_percent_of_their_mean_size": null}}}, {"quantity": "the reaction energy, in eV", "methods_and_checks": ["A model of a step in thermal atomic layer etching. Materials and reagents are varied systematically, so this pair needn't be a known or workable etch. A star marks what is bound to the surface. Each gas is the one written molecule, though some would condense or form dimers, as those of Al and Ga do strongly. Plane-wave PAW DFT on slabs in the DFT code, with no zero-point terms. A learned potential proposed the structures, r²SCAN+rVV10 converged them, and any other method is a single point on those. This sort missed our check against the temperatures at which chlorosilanes begin to exchange Cl for F on fluoride powders, which tests only an order. Over 14 cases, the path's highest point over the free reagent in r²SCAN+rVV10 put 16 of 22 like pairs (73%) in the measured order, where the mark was 75% and chance gives 50%. No other reagent or sort of surface was tested. Si(CH₃)₄, which doesn't react, lay above SiCl₄ on 5 of the 5 fluorides that have both values, where the mark was 5 of 6. No single step's measured barrier was found. RPBE has no dispersion term, so can put a state that dispersion binds, as it does a large adsorbed molecule, far too high. The methods' agreement is therefore also counted without it. A search with twice the effort and another seed led DFT to a highest saddle or a product over 0.1 eV lower in 8 of 28 repeated cases (by up to 1.19 eV), and to another sort of outcome in 3. On bare oxides alone, it found a lower one in 4 of 7. "], "members": [{"member": "α-AlF₃(01-12) at its fivefold site", "note": "F* + SiBr₄ → Br* + SiFBr₃. Once the gas had left, the ligand moved to another atom. A first search with the ligand held on the reacting atom put it 0.7 eV higher in r²SCAN+rVV10.", "r²SCAN+rVV10": -0.17, "HSE06-D3(BJ)": -0.17, "rev-vdW-DF2": -0.1, "RPBE": 0.02, "ωB97M-V": -0.21}, {"member": "α-AlF₃(01-12) at its sixfold site", "note": "F* + SiBr₄ → Br* + SiFBr₃. Its own record lists a doubt.", "r²SCAN+rVV10": -0.17, "HSE06-D3(BJ)": -0.17, "rev-vdW-DF2": -0.1, "RPBE": 0.02, "ωB97M-V": -0.21}, {"member": "α-AlF₃(01-12) with one added AlF₃ unit", "note": "F* + SiBr₄ → Br* + SiFBr₃. The surface after is in the lowest form that was found with the ligand on that atom, and not the path's own. Its own record lists a doubt.", "r²SCAN+rVV10": -0.19, "rev-vdW-DF2": -0.12, "RPBE": -0.12, "HSE06-D3(BJ)": -0.17, "ωB97M-V": -0.22}], "agreement": {"margin": 0.03, "all methods but RPBE": {"on_each_member's_sign": {"agree": 3, "disagree": 0}, "on_each_pair's_order": {"agree": 0, "disagree": 0, "too_close_to_tell": 3}}, "all methods": {"on_each_member's_sign": {"agree": 1, "disagree": 0, "too_close_to_tell": 2}, "on_each_pair's_order": {"agree": 0, "disagree": 0, "too_close_to_tell": 3}}, "HSE06-D3(BJ) against r²SCAN+rVV10": {"on_each_member's_sign": {"agree": 3, "disagree": 0}, "on_each_pair's_order": {"agree": 0, "disagree": 0, "too_close_to_tell": 3}, "mean_difference": 0.00667, "mean_absolute_difference_as_percent_of_the_mean_size": 3.8, "mean_absolute_difference_in_changes_between_members_as_percent_of_their_mean_size": null}, "rev-vdW-DF2 against r²SCAN+rVV10": {"on_each_member's_sign": {"agree": 3, "disagree": 0}, "on_each_pair's_order": {"agree": 0, "disagree": 0, "too_close_to_tell": 3}, "mean_difference": 0.07, "mean_absolute_difference_as_percent_of_the_mean_size": 39.6, "mean_absolute_difference_in_changes_between_members_as_percent_of_their_mean_size": null}, "ωB97M-V against r²SCAN+rVV10": {"on_each_member's_sign": {"agree": 3, "disagree": 0}, "on_each_pair's_order": {"agree": 0, "disagree": 0, "too_close_to_tell": 3}, "mean_difference": -0.0367, "mean_absolute_difference_as_percent_of_the_mean_size": 20.8, "mean_absolute_difference_in_changes_between_members_as_percent_of_their_mean_size": null}, "RPBE against r²SCAN+rVV10": {"on_each_member's_sign": {"agree": 1, "disagree": 0, "too_close_to_tell": 2}, "on_each_pair's_order": {"agree": 0, "disagree": 0, "too_close_to_tell": 3}, "mean_difference": 0.15, "mean_absolute_difference_as_percent_of_the_mean_size": 84.9, "mean_absolute_difference_in_changes_between_members_as_percent_of_their_mean_size": null}}}]}